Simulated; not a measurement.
{"formula": "TlAl(SO4)2", "space_group": "P-3m1", "property": "band gap", "method": {"name": "HSE06, without phonons or spin–orbit coupling, but for the values that name the coupling", "program": "dft", "known_error": "In our tests on 56 compounds of Tl, Pb or Bi, HSE06 without spin–orbit coupling missed the measured gap by 0.5 eV on average, and was usually too wide."}, "notes": ["The change that spin–orbit coupling makes to the gap is from HSE06 made self-consistent with it.", "In our tests on 16 gaps under 4 eV, HSE06 with the coupling was 0.2 eV narrower than measured on average, and it can be 1 eV narrower in an ionic crystal."], "caution": "The crystal's structure or ground state is in some doubt; see the notes after the results.", "structure": {"cell": {"a": 4.992, "c": 8.017}, "sites": [["Tl", "1a", 0, 0, 0], ["Al", "1b", 0, 0, 0.5], ["S", "2d", "1/3", "2/3", 0.2977], ["O", "2d", "1/3", "2/3", 0.1168], ["O", "6i", 0.1727, 0.8273, 0.3596]], "relaxed_in": "r²SCAN", "starting_structure": "a calculated one from the Materials Cloud three-dimensional crystals database, as copied in the data set Massive Atomic Diversity"}, "values": {"band_gap_eV": 6.67, "gap_type": "indirect", "valence_top_at": "H", "conduction_bottom_at": "A", "least_direct_gap_eV": 6.79, "least_direct_gap_at": "A", "band_gap_with_spin_orbit_eV": 6.35, "least_direct_gap_with_spin_orbit_eV": 6.48}, "ground_state": {"method": "r²SCAN", "program": "dft", "energy_above_hull_meV_per_atom": 36, "band_gap_eV": 5.62, "band_gap_with_spin_orbit_eV": 5.28, "magnetic_order": "none"}, "notes_on_the_results": {"notes": ["The remaining notes are on the crystal's structure and ground state.", "The crystal lies 36 meV per atom above another structure of this formula, one built by analogy with a form of RbAlS₂O₈, in space group P-3."]}, "run_times": {"this_property": ["HSE06 single point with band energies, 2 runs (12 atoms, 36 k-points): 10 s (bands at 2 k-points) and 11 s (bands at 5 k-points) on 16 vCPUs (AMD EPYC).", "HSE06+SOC single point with band energies (12 atoms, 36 k-points, bands at 2 k-points): 64 s on 16 vCPUs (AMD EPYC).", "Together these used 23 vCPU-minutes."]}}